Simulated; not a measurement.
{"formula": "Fe3Ge", "space_group": "P6_3/mmc", "property": "magnetocrystalline anisotropy and orbital moments", "method": {"name": "r²SCAN with spin–orbit coupling, in the projected form, by second variation, summed by tetrahedra, without the spins' canting", "program": "dft", "known_error": "On 20 ferromagnetic metals in our tests, given their measured structures and orders, it had the measured easy direction for 16 and the anisotropy constant within a factor of two for 10, but another order can reverse its sign. r²SCAN has no unique form for spins that can tilt. On 60 random magnets with small cells, in the DFT code but with smearing, older PAW data and coarser k-meshes, the spin–orbit part in its multicollinear form, which we trust less, differed from the projected form's by a median of 21%, and had the other sign for 6."}, "notes": ["The anisotropy is for 0 K, and includes the dipolar energy. We haven't tested the orbital moments against measurements.", "The remaining notes are on the crystal's structure and ground state.", "A real form can lie above another if it is made at high pressure or temperature. DFT can also misrank two forms, as r²SCAN puts rutile above anatase, and hcp Co above bcc.", "r²SCAN puts the magnetic metals Cr, Fe and Co too low in energy beside many of their compounds, so one that has been made can seem unstable, most of all where that element is among its competing phases.", "r²SCAN can give a metal moments that are too large, or that the real one lacks, and can choose the wrong order."], "structure": {"cell": {"a": 5.175, "c": 4.231}, "sites": [["Fe", "6h", 0.8392, 0.6784, 0.25], ["Ge", "2c", "1/3", "2/3", 0.25]], "relaxed_in": "r²SCAN", "starting_structure": "a measured one from the Crystallography Open Database"}, "values": {"anisotropy_constant_MJ_per_m3": -1.1, "anisotropy_energy_meV_per_magnetic_atom": -0.11, "easy_plane_at_right_angles_to": "c", "direction_is_clear_of_the_k_point_error": true, "field_that_turns_it_out_of_the_plane_T": 1.5, "spin_magnetisation_T": 1.83, "orbital_moments_μB": {"spins along c": {"Fe": 0.056}, "spins along a": {"Fe": 0.059}}}, "measured": ["The measured direction of the moments is in the basal plane, at 2 K, from magnetisation curves, on a single crystal (Huang et al., Advanced Science, 2026).", "A measured direction is that of the real order, which may not be the calculated one, and can change with temperature.", "Measured: net moment 1.64 μB/atom (give or take 0.09, at 5 K, by vibrating-sample magnetometry, on a polycrystal).", "Measured: saturation moment per atom 1.637 μB (hexagonal DO19, 5 K, VSM magnetometry).", "Measured: saturation moment per atom 1.65 μB (ε (hexagonal))."], "ground_state": {"method": "r²SCAN", "program": "dft", "energy_above_hull_meV_per_atom": 37, "magnetic_order": "ferromagnetic"}, "notes_on_the_results": {"notes": ["Spin–orbit coupling is added to the collinear state by second variation. In r²SCAN the spin moments within atomic spheres are Fe 2.68, Ge −0.13 μB.", "The spins lie in the plane at right angles to c. Along c they cost 0.112 meV per magnetic atom more, so K = −1.10 MJ/m³, to within about 0.04 from the k-points and how they are summed.", "In meV per magnetic atom, the energy along a less that along c is made of −0.124 from spin–orbit coupling in second variation with smearing, +0.007 from removing the smearing and +0.005 from the dipolar fields between the atoms (without a sample's shape). Half the change in each element's spin–orbit energy is Fe −0.119, Ge −0.003. That splits what two elements cause together equally between them, and would add up to the first part if second order were exact.", "Orbital moments are means over a site's atoms, projected on orthogonalised (Löwdin) atomic orbitals, in second variation, and positive where parallel to the atom's spin.", "As a magnet it has no easy axis, and so no magnetic hardness.", "The dipolar part is summed over the spin density of the run without spin–orbit coupling. It leaves out each atom's field on itself, taking an atom to be all the points that lie nearest to it.", "In its projected form, r²SCAN sees the spin density only along the direction that is being tested, so a tilt of the spins away from that direction has no exchange field. Symmetry lets the spins cant when they lie along some of these directions. The projected form leaves out the energy of that canting, which can exceed the whole anisotropy, and reverse its sign.", "The finest k-mesh has 3,528 points. The directions' energies are summed on it by tetrahedra, which have no smearing but converge more slowly with the k-mesh. The density, the spin and orbital moments and the elements' shares have a Gaussian smearing of 0.1 eV. The PAW data and the cutoff, of 561 eV, are the defaults of the DFT code.", "The remaining notes are on the crystal's structure and ground state.", "The crystal lies 37 meV per atom above another structure of this formula, one from the Materials Project in space group Pm-3m."]}, "run_times": {"this_property": ["r²SCAN single point (8 atoms, 441 k-points, spin-polarised): 11 s on 4 vCPUs (Intel Xeon).", "NumPy and SciPy, dipolar sum over the spin density: 3 s on 4 vCPUs (Intel Xeon).", "r²SCAN single point with force-theorem magnetic anisotropy, continued from the converged state (8 atoms, 441 k-points, 3,528-point k-mesh for the non-self-consistent bands, spin-polarised): 1.9 min on 4 vCPUs (Intel Xeon).", "Together these used 8.7 vCPU-minutes."]}}